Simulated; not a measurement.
{"material": "amorphous B₆₂H₂₁Si₁₇ at 2.170 g/cm³", "family": "covalent amorphous films", "design": {"base": "B", "second": "H", "second_percent": 21, "third": "Si", "third_percent": 17, "fourth": null, "fourth_percent": 0, "packing": 98}, "nominal_atomic_percent": {"B": 62.0, "H": 21.0, "Si": 17.0}, "method": "One cell of this glass, which learned potentials quenched from the melt and DFT then relaxed. One cell's values scatter about the glass's. Springs hindered gas molecules from forming while it was hot, and where there is Si they also hinder any O from bonding to C or H. The density is an input. So fast a quench leaves far more dangling bonds than a real film has, and the composition may really crystallise or unmix. VASP then calculated the cells in r²SCAN+rVV10 at one k-point, without spin. A cell counts as relaxed if no force is over 0.15 eV/Å. A learned potential proposes how the ions follow a strain or a field, and directions in which it slides are pinned. That can leave one cell's modulus a fifth too high. The moduli are Voigt's averages, an upper bound. Neighbours are counted within 0.4 Å of the sum of their covalent radii but not across four-membered rings, and their means are over the atoms other than hydrogen. The mean bond length averages each kind of bond's median, and leaves out bonds to hydrogen. The formation energy is from the elements' crystals and molecules, whose runs had their own cutoff and k-meshes, with no correction. The electrons' responses are plain r²SCAN's. The spectrum is of independent electrons on a finer mesh, with the empty bands raised by HSE06's shift. The index is at 633 nm, from ε∞ in a finite field, with that spectrum's dispersion. A defect's absorption can pull a cell's index below √ε∞.", "check_against_measurements": {"summary": "Against measurements on deposited films, at their measured densities, this method's mean error, and its root-mean-square error in a change, were: Young's modulus 15% high and 31% (9 cases, and 4 with no value); index 31% high and 76% (10 cases, and 7 with no value); dielectric constant κ 4% low and 23% (13 cases, and 1 with no value). Over amorphous materials of all sorts, they were 1% high and 2% for 50 bond lengths, and 1% high and 13% for 53 coordination numbers. The index did no better than predicting no change. No formation energy or thermal conductivity was compared.", "properties": {"Young's modulus": {"bar": "missed, with an error in a change of 31%, against a bar of 22% and 143% for predicting no change", "least_change_taken_as_resolved": "37%"}, "dielectric constant κ": {"bar": "missed, with an error in a change of 23%, against a bar of 15% and 40% for predicting no change", "least_change_taken_as_resolved": "27%"}, "mean bond length": {"bar": "missed, with an error in a change of 2.7% among films, against a bar of 2% and 22% for predicting no change", "least_change_taken_as_resolved": "4%"}, "mean coordination number": {"bar": "missed, with an error in a change of 13% (15% among films), against a bar of 10% and 69% for predicting no change", "least_change_taken_as_resolved": "17%"}}, "failed": {"refractive index": "an error in a change of 76%, against a bar of 3.5% and 18% for predicting no change"}}, "atoms_in_the_cell": {"B": 73, "H": 25, "Si": 20}, "density_g_per_cm3": 2.17, "youngs_modulus_gpa": 171.913, "mean_coordination": 5.581, "mean_bond_length_angstrom": 1.848, "formation_energy_ev_per_atom": 0.16, "pressure_gpa": 5.992, "bulk_modulus_gpa": 115.108, "shear_modulus_gpa": 68.706, "failures": [], "structure_from_the_learned_potential": {"cubic_cell_side_angstrom": 10.174, "positions_angstrom": {"B": [[6.664, 3.466, 1.714], [7.727, 8.952, 9.851], [2.831, 8.741, 0.915], [1.975, 9.232, 5.888], [8.826, 7.665, 10.068], [5.049, 2.881, 4.037], [4.665, 1.466, 2.884], [2.69, 5.61, 5.841], [2.103, 6.353, 2.386], [5.417, 8.989, 8.016], [6.257, 1.618, 3.898], [9.963, 7.895, 2.863], [7.768, 6.071, 9.794], [0.93, 4.917, 10.135], [5.098, 7.381, 8.472], [5.409, 4.257, 2.979], [7.176, 7.535, 0.542], [0.271, 8.848, 5.946], [9.052, 6.889, 8.564], [6.864, 1.689, 1.096], [1.142, 9.207, 0.56], [0.651, 0.632, 7.924], [1.721, 7.714, 0.036], [9.52, 1.981, 5.695], [2.313, 3.911, 9.785], [6.044, 6.606, 9.783], [6.622, 8.991, 6.714], [5.959, 8.439, 9.645], [5.47, 6.195, 7.24], [5.247, 1.054, 1.166], [1.073, 8.969, 3.338], [1.289, 7.301, 3.496], [3.512, 4.673, 8.881], [8.204, 5.516, 8.121], [0.018, 7.737, 0.939], [1.158, 9.069, 7.407], [6.369, 0.695, 2.452], [1.885, 9.677, 2.038], [2.916, 6.995, 1.055], [7.467, 2.059, 2.682], [2.315, 0.13, 7.201], [9.234, 0.933, 7.003], [6.778, 7.254, 6.098], [3.92, 6.271, 8.385], [7.024, 9.437, 8.394], [4.095, 2.29, 1.315], [0.898, 9.862, 4.714], [9.862, 3.684, 0.306], [9.664, 9.487, 7.399], [7.065, 5.659, 6.882], [5.574, 2.672, 0.432], [6.531, 5.324, 8.539], [1.844, 1.761, 7.045], [4.099, 5.277, 6.784], [8.226, 7.008, 7.064], [2.566, 5.758, 7.544], [9.448, 0.164, 5.373], [3.997, 3.245, 2.724], [0.363, 2.218, 0.909], [0.461, 1.297, 4.597], [1.682, 4.768, 8.532], [6.69, 3.287, 3.63], [0.382, 6.387, 2.333], [5.312, 7.854, 6.77], [0.138, 9.288, 1.941], [2.712, 8.106, 2.648], [8.552, 8.524, 8.296], [4.864, 3.934, 1.366], [0.18, 2.225, 7.216], [1.324, 3.648, 1.034], [1.049, 2.437, 5.714], [1.226, 6.315, 0.842], [2.08, 0.888, 5.449]], "H": [[8.497, 9.991, 4.756], [2.638, 2.485, 7.541], [3.918, 0.668, 3.313], [6.796, 7.121, 4.906], [8.923, 7.887, 3.489], [5.394, 5.402, 3.329], [3.051, 1.15, 4.848], [9.427, 10.08, 2.003], [7.187, 4.792, 6.073], [8.9, 4.515, 7.839], [0.483, 1.591, 3.405], [3.826, 5.803, 5.36], [7.074, 7.515, 1.73], [0.097, 6.63, 8.378], [4.362, 7.992, 6.076], [6.646, 9.715, 2.573], [4.679, 10.009, 5.166], [8.662, 2.726, 5.343], [4.334, 4.134, 6.602], [4.568, 2.995, 5.118], [2.86, 5.48, 2.86], [3.683, 8.227, 3.337], [4.406, 9.509, 7.494], [7.399, 3.933, 4.317], [2.252, 0.61, 2.251]], "Si": [[5.393, 3.635, 8.817], [9.369, 4.854, 2.783], [8.132, 0.72, 10.07], [9.451, 2.466, 2.507], [9.613, 5.053, 4.986], [1.905, 7.344, 5.326], [2.373, 2.035, 0.284], [4.513, 9.623, 0.261], [0.452, 0.623, 9.864], [2.164, 3.971, 2.839], [6.006, 0.411, 5.512], [5.429, 1.913, 7.281], [4.377, 5.729, 0.4], [9.469, 7.184, 5.569], [1.561, 4.201, 5.043], [1.667, 7.383, 8.332], [8.129, 4.591, 0.916], [0.033, 3.736, 8.514], [3.892, 0.524, 8.4], [7.537, 1.256, 7.959]]}}, "structure_relaxed_by_dft": {"cubic_cell_side_angstrom": 10.174, "positions_angstrom": {"B": [[6.646, 3.52, 1.751], [7.793, 9.041, 9.759], [2.894, 8.77, 0.942], [2.046, 9.346, 5.879], [8.873, 7.689, 10.083], [4.989, 2.795, 4.016], [4.668, 1.409, 2.816], [2.643, 5.643, 5.847], [2.158, 6.393, 2.474], [5.472, 8.697, 7.837], [6.213, 1.559, 3.876], [10.063, 7.967, 2.946], [7.965, 6.219, 10.022], [0.93, 5.034, 0.054], [5.192, 7.018, 8.291], [5.343, 4.21, 3.019], [7.133, 7.63, 0.467], [0.328, 8.992, 5.947], [8.836, 6.732, 8.479], [6.901, 1.768, 1.098], [1.186, 9.256, 0.565], [0.646, 0.774, 7.961], [1.755, 7.741, 0.058], [9.478, 1.953, 5.71], [2.268, 4.018, 9.865], [6.173, 6.488, 9.716], [6.54, 8.81, 6.458], [5.989, 8.367, 9.474], [5.54, 5.965, 6.785], [5.286, 1.056, 1.082], [1.17, 9.041, 3.355], [1.368, 7.363, 3.588], [3.476, 4.661, 8.862], [7.804, 5.322, 8.602], [0.059, 7.816, 0.956], [1.288, 8.874, 7.331], [6.384, 0.701, 2.393], [1.952, 9.732, 2.045], [2.959, 7.027, 1.112], [7.436, 2.07, 2.732], [2.301, 0.184, 7.256], [9.269, 0.824, 7.02], [6.707, 7.104, 5.888], [3.705, 6.436, 8.651], [7.116, 9.168, 8.127], [4.102, 2.273, 1.276], [0.967, 9.965, 4.706], [9.851, 3.801, 0.346], [9.88, 9.46, 7.605], [7.348, 5.908, 7.0], [5.581, 2.727, 0.375], [6.194, 5.342, 8.23], [1.797, 1.815, 7.106], [4.176, 5.069, 6.363], [7.983, 7.708, 6.958], [2.755, 5.552, 7.547], [9.498, 0.206, 5.307], [3.94, 3.187, 2.724], [0.251, 2.305, 0.979], [0.485, 1.374, 4.594], [1.557, 4.942, 8.523], [6.631, 3.263, 3.694], [0.417, 6.413, 2.466], [5.217, 7.639, 6.541], [0.194, 9.329, 1.97], [2.78, 8.157, 2.678], [8.771, 8.469, 8.421], [4.824, 3.917, 1.389], [0.085, 2.265, 7.219], [1.277, 3.726, 1.076], [0.974, 2.515, 5.773], [1.25, 6.386, 0.954], [2.085, 1.02, 5.471]], "H": [[8.552, 10.017, 4.677], [2.584, 2.54, 7.629], [3.93, 0.583, 3.218], [6.907, 6.894, 4.722], [9.027, 8.001, 3.718], [5.271, 5.344, 3.407], [3.063, 1.322, 4.894], [9.517, 10.167, 2.062], [8.074, 5.044, 6.272], [8.454, 4.237, 8.377], [0.57, 1.668, 3.397], [3.738, 5.648, 5.193], [6.909, 7.688, 1.637], [9.889, 6.3, 8.085], [4.251, 7.856, 5.885], [6.733, 9.735, 2.473], [4.55, 9.992, 5.108], [8.566, 2.631, 5.357], [4.148, 3.891, 6.341], [4.503, 2.848, 5.09], [2.903, 5.5, 2.949], [3.761, 8.277, 3.357], [4.388, 9.234, 7.497], [7.268, 3.878, 4.486], [2.28, 0.683, 2.243]], "Si": [[5.249, 3.583, 8.677], [9.395, 4.849, 2.97], [8.219, 0.813, 10.154], [9.409, 2.451, 2.656], [9.423, 5.301, 5.172], [2.109, 7.48, 5.372], [2.327, 2.127, 0.314], [4.565, 9.596, 0.18], [0.51, 0.695, 9.886], [2.108, 4.004, 2.913], [5.909, 0.334, 5.434], [5.529, 1.775, 7.276], [4.4, 5.699, 0.406], [9.351, 7.532, 5.473], [1.367, 4.311, 5.124], [1.823, 7.214, 8.356], [8.158, 4.668, 1.07], [10.11, 3.718, 8.554], [3.987, 0.369, 8.32], [7.557, 0.986, 7.998]]}}, "run_times": ["melt and quenches on learned NEPs in LAMMPS, and an anneal on PET-MAD-S 1.6, 6 runs (116 to 118 atoms): 3,557 to 6,649 s each on 4 vCPUs (AMD EPYC, Intel Xeon).", "r²SCAN+rVV10 relaxation in VASP, 6 runs (116 to 118 atoms): 428 to 698 s each on 16 vCPUs (AMD EPYC, Intel Xeon).", "r²SCAN response to a field in VASP, with no result: 50 s on 16 vCPUs (AMD EPYC).", "r²SCAN+rVV10 elastic constants in VASP, 6 runs (116 to 118 atoms): 459 to 845 s each on 16 vCPUs (AMD EPYC, Intel Xeon).", "HSE06 levels in VASP, 4 runs (116 to 118 atoms): 38 to 64 s each on 16 vCPUs (AMD EPYC, Intel Xeon).", "r²SCAN optical spectrum in VASP, 4 runs (116 to 118 atoms): 186 to 243 s each on 16 vCPUs (AMD EPYC, Intel Xeon).", "r²SCAN response to a field in VASP, 3 runs (116 to 118 atoms): 591 to 994 s each on 16 vCPUs (AMD EPYC, Intel Xeon).", "r²SCAN+rVV10 force constants in VASP, 3 runs (116 to 118 atoms): 463 to 515 s each on 16 vCPUs (AMD EPYC)."]}